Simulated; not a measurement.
{"formula": "Sr2GaTaO6", "space_group": "I4/m", "property": "point defect", "of": {"defect": "Ti on Ta's site"}, "method": {"name": "r²SCAN supercell at one k-point, searched from several starting structures in PBEsol, relaxed in VASP, given its energies by single points in our DFT code, corrected for its size, and set against HSE06's band edges", "program": "VASP 6.6.1 for the supercells' structures, with our DFT code for their energies, our DFT code for the band edges and the permittivity, and pydefect 0.10.1 for the correction", "known_error": "Twenty-four acceptors' levels were 0.26 eV from measured ones on average, and mostly too deep, and localised holes were up to 0.8 eV too deep; formation energies were 0.5 eV off for Schottky and Frenkel pairs, nearly all in halides, and a like calculation of neutral oxygen vacancies was 0.8 eV off. All those tests but the oxygen vacancies' had VASP's energies for the supercells, and not our DFT code's. The cells weren't relaxed again in our DFT code, which would usually change the energies only slightly. A capture's relaxation and emission peak are more sensitive to that."}, "notes": ["Charges from +3 to −2 were calculated, in a supercell of 60 atoms whose images lie 9.6 Å apart. There, at one mean-value k-point, away from Γ, VASP relaxed 17 defect structures with PBEsol, and then, with r²SCAN, the best at each charge that the defect held. A relaxation stops, often at its first step in the second functional, once it is predicted to gain under 4 meV more in the first or 8 meV in the second, and that gain is counted. One that runs out of steps may have up to 50 meV left. The size correction (after Kumagai and Oba) uses a static permittivity of 25 to 27 by axis.", "Where Ti has a partly filled d or f shell, its levels are less sure, since r²SCAN misplaces such a shell.", "The remaining notes are on the crystal's structure and ground state.", "In a wide-gap oxide of Ti, V, Nb, Ta, Mo or W, the gap in r²SCAN is typically 0 to 15% below the measured edge of absorption, by our tests.", "With spin–orbit coupling a gap in r²SCAN is usually too narrow, so it needn't be nearer the real one than the gap without."], "structure": {"cell": {"a": 5.561, "c": 7.927}, "sites": [["Sr", "4d", 0, 0.5, 0.25], ["Ga", "2a", 0, 0, 0], ["Ta", "2b", 0, 0, 0.5], ["O", "4e", 0, 0, 0.2503], ["O", "8h", 0.2222, 0.2777, 0]], "relaxed_in": "r²SCAN", "starting_structure": "a measured one from the Crystallography Open Database"}, "values": {"host_band_gap_eV": 5.66, "stable_charges": [1, 0, -1, -2], "transition_levels": [{"charges": "+1/0", "above_valence_band_eV": null, "below_conduction_band_eV": null}, {"charges": "0/-1", "above_valence_band_eV": 0.92, "below_conduction_band_eV": 4.74, "kind": "hole localised at the defect"}, {"charges": "-1/-2", "above_valence_band_eV": 5.01, "below_conduction_band_eV": 0.66}], "formation_energy_with_fermi_level_at_valence_band_top_eV": {"+2": null, "+1": null, "0": 1.33, "-1": 2.25, "-2": 7.26}, "formation_energy_with_fermi_level_in_mid_gap_eV": -0.58, "growth_for_these_energies": {"favours_the_defect": "most", "chemical_potentials_from_elements_at_0_K_eV": {"Ti": -8.85, "Ta": -9.8}, "in_equilibrium_with": ["O₂ gas at 1000 K and 1 bar", "solid Sr₃Ga₄O₉ from the Materials Project", "solid Sr₄Ti₃O₁₀ from the Materials Project", "solid SrTiO₃ from the Materials Project"]}, "unpaired_electrons": {"+1": null, "0": 1, "-1": 0, "-2": 1}, "capture_of_a_carrier": {"charge_before": 0, "captures": "electron", "zero_phonon_line_eV": 4.74, "relaxation_energy_eV": 1.05, "mean_phonon_energy_meV": 54, "huang_rhys_factor": 19.3, "classical_barrier_to_nonradiative_capture_eV": 3.25, "emission_peak_if_radiative_eV": 3.69, "emission_width_at_300_K_eV": 0.64}}, "ground_state": {"method": "r²SCAN", "program": "our DFT code", "energy_above_hull_meV_per_atom": 0, "magnetic_order": "none"}, "notes_on_the_results": {"notes": ["Aligned by the mean electrostatic potential, HSE06's valence-band top lies 0.76 eV below r²SCAN's, and its conduction-band bottom 0.32 eV above r²SCAN's, whose gap is 4.59 eV with the supercell's settings. These values leave out spin–orbit coupling, which narrows the ground state's gap by 0.11 eV. Unless it is said below, a deep level stays put while those edges move, so its depth changes by that edge's shift.", "The formation energies and levels are from single points in our DFT code with r²SCAN, at the same k-point, on the structures that VASP relaxed: the perfect cell's and the defect's at charges of +2, +1, 0, −1 and −2, and also as the trapped hole distorts it. The elements' energies are our DFT code's too, as the chemical potentials are. The structures, the spins, the orbitals that decide which states count and the relaxation that follows a capture are VASP's. So are r²SCAN's own gap and band edges above, and the energy by which the perfect crystal traps a carrier, which therefore compares only roughly with the energies here.", "The level (+1/0) isn't settled, since if the localised hole comes out too deep, it comes out too near the valence band. At the level (0/−1) the hole is localised on a single O (one with 1 Ga, 4 Sr and 1 Ti neighbours). Its energy is taken from the orbital that it empties, in the distorted cell with that orbital filled, since r²SCAN would spread it out, and moves with the valence-band top from r²SCAN to HSE06.", "At a charge of −1, it has 6 O at 1.97 Å, where Ta had 6 O at 1.98 Å. At a charge of −2, with one unpaired electron and 91% of the atoms' spin on one Ti, it has 6 O at 2.01 to 2.05 Å, where Ta had 6 O at 1.98 Å. At a charge of +1, it has 6 O at 1.83 to 2.02 Å, where Ta had 6 O at 1.98 Å, and lies 0.3 Å off the site, and 2 O atoms have moved 0.6 to 0.7 Å off their sites, and two O have formed a bond of 1.54 Å. At a charge of 0 the defect has the localised hole. 63% of its orbital is on one O, with 19% in all on two more O nearby. The first O's bond to Ti, of 1.97 Å, lengthens by 0.14 Å, its bond to Ga, of 1.98 Å, lengthens by 0.04 Å, and its 4 bonds to Sr, of 2.71 Å, lengthen by between 0.04 and 0.09 Å.", "At a charge of 0 the defect can capture an electron from the conduction-band bottom, which frees 4.74 eV. The atoms then move, by 2.5 amu^½ Å in mass-weighted distance, and give 1.05 eV to phonons, so the emission peaks at 3.69 eV. Of that relaxation, 0.41 eV is the correction for the cell's size, mostly for the ions' polarisation beyond it. The motion and its forces are only those within the cell. By the forces that set off that motion, the phonons' mean energy is 54 meV, and so the Huang–Rhys factor is 19. That makes the band 0.56 eV wide at half its height in the cold, and 0.64 eV at 300 K. The two states' parabolas cross 3.2 eV up, which is the classical barrier to capture without light. Any error in HSE06's gap passes into these energies. Stiff modes rule the phonons' mean energy, so the Huang–Rhys factor is a lower bound. This isn't the light of a transition within Ti's own d or f shells, which wasn't calculated. The electron is taken from its band's edge, though by this method it first traps itself in this crystal, by 0.56 eV, which would lower the zero-phonon line by as much. In our tests in GaN, this method's emission peaks were 0.15 to 0.9 eV too low.", "By this method a hole also traps itself in the perfect crystal, by 0.38 eV, so no more than the rest of its depth binds it to the defect.", "O₂ is taken as no richer than at 1000 K and 1 bar, and all else is at 0 K. With the Fermi level less than 3.41 eV below the conduction-band bottom its energy is below zero, so it would form until it had pushed the Fermi level back.", "At a charge of +2, where it isn't stable, the last carriers may be the band's own, which only so small a cell holds near the defect. By this method, the last electron at a charge of −2 is bound hardly more deeply, if at all, than one that traps itself in the perfect crystal, which gains 0.56 eV with its self-interaction avoided. So it may belong or pass to the host, and that charge may not be stable. The charge 0 is stable by only 0.12 eV, which is within this method's error, so it may not be stable at all. This Ti has no valence electron left to give once the defect's charge is −1, so at +1 the further holes are on the host's atoms. Only the nearest neighbours are listed, so longer bonds may be left out. In such a compound of Ta, HSE06's gap may be too wide as well as too narrow, and the levels' depths err with it. The edges' error also passes into the formation energies of charged states, and of those with a shallow or localised carrier.", "With two or more holes, this defect may have a lower structure than the search found, since two O atoms can then bond, and not every pair was tried. So the values that this is likeliest to change aren't given, and the others are for the structures that were found."]}, "run_times": {"this_property": ["Our DFT code, HSE06 single point with band energies (10 atoms, 4×4×4 k-mesh, bands at 3 k-points): 24 s on 16 vCPUs (AMD EPYC).", "Our DFT code, r²SCAN single point with band energies, 2 runs (10 atoms, 6×6×6 k-mesh): 11 s (bands at 4 k-points) and 19 s (bands at 16 k-points) on 4 vCPUs.", "Our DFT code, r²SCAN DFPT Γ-point phonons, permittivity and Born charges with their ground state (10 atoms, 4×4×4 k-mesh, further k-points of its own for the field's response): 21 s on 16 vCPUs (Intel Xeon).", "pydefect, finite-size charge corrections, 25 runs: 2 to 3 s each on 4 vCPUs (AMD EPYC), summing to 62 s.", "Our DFT code, r²SCAN single point, 7 runs (60 atoms, 1 k-point): from 30 s to 1.7 min (spin-polarised, charged cell) on 4 vCPUs (Intel Xeon), summing to 7.0 min.", "Its runs, timed or not, include those on the perfect crystal, and any on an element, but not those behind its hull of competing phases."]}}